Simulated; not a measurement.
{"formula": "CaZn4Sn3", "space_group": "P4/mmm", "property": "Bader charges", "method": {"name": "r²SCAN, with Bader's analysis of the density", "program": "our DFT code", "known_error": "In our tests on over 100 crystals, our DFT code's and VASP's mean charges of an element differed by 0.01 e in the median, and by about 0.3 e at most, in perchlorates, where our DFT code's match a calculation with all the electrons."}, "notes": ["Sites are numbered by element in the order of the structure's list, and are given only where an element's atoms differ by 0.05 e or more.", "A Bader charge is not an oxidation state: in a salt it's usually smaller, and in an alloy it also counts how the atoms share the space.", "Our own script averages the atoms' charges, and gives any maximum of the density on a bond between two like atoms of a non-metal or metalloid to those atoms.", "Electrons between the atoms, as in an electride, count as an atom's unless the density has a maximum there.", "The values leave out spin–orbit coupling.", "The remaining notes are on the crystal's structure and ground state.", "r²SCAN puts grey tin, the reference for Sn, about 0.1 eV per atom too far below white tin, the metal (against the real difference in Mehl et al., arXiv:2010.07168). So a metal's formation energy can be about 0.1 eV too high for each Sn atom, as our fit to measured intermetallics also finds, with a wide scatter. That changes its energy above the hull only where elemental Sn is a competing phase."], "values": {"mean_charges_e": {"Ca": 1.45, "Zn": 0.0, "Sn": -0.49}, "charges_of_unlike_sites_e": {"Sn1": -0.31, "Sn2": -0.58}, "mean_basin_volumes_Å3": {"Ca": 16.9, "Zn": 19.1, "Sn": 30.1}}, "structure": {"cell": {"a": 4.758, "c": 8.101}, "sites": [["Ca", "1a", 0, 0, 0], ["Zn", "4i", 0, 0.5, 0.3291], ["Sn", "1b", 0, 0, 0.5], ["Sn", "2h", 0.5, 0.5, 0.172]], "relaxed_in": "r²SCAN", "starting_structure": "a guess, made by putting other elements into a known structure and scaling its cell"}, "ground_state": {"method": "r²SCAN", "program": "our DFT code", "energy_above_hull_meV_per_atom": 138, "magnetic_order": "none"}, "run_times": {"this_property": ["Our DFT code, r²SCAN single point with Bader charges (8 atoms, 486 k-points): 19 s on 4 vCPUs (AMD EPYC)."]}}